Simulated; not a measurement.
{"formula": "La4AuGeN", "space_group": "Cmcm", "property": "optical response and colour of a metal", "method": {"name": "r²SCAN", "program": "dft", "known_error": "In our tests on 21 metals, its reflectance near 633 nm missed the measured one by 4 percentage points in the median, but by 19 to 28 in copper, TiN and AuAl₂, and in an earlier test by 38 in VN."}, "notes": ["The spectrum is that of independent particles, without local fields or spin–orbit coupling. The free electrons' damping isn't calculated, but taken as 0.1 eV. The transitions between bands are smeared by 0.1 eV, and their lifetimes, which would smooth peaks and dips, are left out.", "A reflectance is a flat surface's at normal incidence, and the colour is that of its mirror reflection in daylight. They and ε are means over polarisations. The film is free-standing and has that mean ε, and the sunlight is AM1.5G. The sphere is far smaller than the wavelength, and a value for a range is a mean over photon energy.", "r²SCAN misplaces the f levels of La, so the transitions from or to them are unreliable."], "caution": "Some of these results are doubtful; see the notes after them.", "values": {"unscreened_plasma_energy_of_free_electrons_eV": null, "polarisation_of_plasmon_and_onset": "none, as they are those of the mean ε", "lowest_plasmon_eV": null, "interband_onset_eV": null, "reflectance_percent": {"450 nm": 43, "550 nm": 43, "633 nm": 47, "650 nm": 48}, "permittivity_at_633_nm": {"ε1": 1.1, "ε2": 15}, "interband_ε2": {"0.5 eV": 43, "0.75 eV": 29, "1 eV": 27, "1.25 eV": 25, "1.5 eV": 21, "2 eV": 14, "3 eV": 10, "5 eV": 6.5}, "colour_CIELAB": {"L*": 72, "a*": 2, "b*": 1, "C*": 2}, "sunlight_absorbed_by_an_opaque_piece_percent": 51, "daylight_through_a_10_nm_film_percent": 33, "width_of_hyperbolic_range_eV": 0.0, "absorption_of_a_small_sphere_in_water_um2_per_um3": {"400 to 700 nm": 19, "700 to 1350 nm": 5.6}, "mean_interband_ε2_from_800_to_2500_nm": 28}, "structure": {"cell": {"a": 7.134, "b": 15.264, "c": 7.113}, "sites": [["La", "4c", 0, 0.0702, 0.25], ["La", "4c", 0, 0.4239, 0.25], ["La", "8d", 0.25, 0.25, 0], ["Au", "4c", 0, 0.8838, 0.25], ["Ge", "4c", 0, 0.6238, 0.25], ["N", "4c", 0, 0.2587, 0.25]], "relaxed_in": "r²SCAN", "starting_structure": "a calculated one from the Alexandria database"}, "ground_state": {"method": "r²SCAN", "program": "dft", "energy_above_hull_meV_per_atom": 57, "magnetic_order": "none"}, "notes_on_the_results": {"notes": ["In this method it is a semimetal, whose few free carriers depend on how the Fermi level is smeared. Their plasma energy comes out about 0.6 eV (0.5 along a, 0.7 along b and 0.5 along c), which is too rough to count as a value, and the plasmon gets none either.", "Up to 8 eV, the mean ε₂ of the transitions between bands has a local peak of 43 at 0.5 eV. It is already over 1 at 0.3 eV, the lowest energy that is looked at, so no onset is given.", "At 633 nm, by axis, ε is −0.67 + 14i along a, 3.9 + 14i along b and 0.20 + 16i along c. Depending on the polarisation, it reflects 48% along a, 44% along b and 50% along c, a contrast of 5 points by the unrounded values.", "The absorption of a small sphere of it in water has no strong, clear peak between 0.5 and 5 eV, but rises to 57 μm² per μm³ by 5 eV. The sphere's plasmon needs ε₁ near −3.5 and a small ε₂.", "From 3.77 eV to 4.34 eV, ε₁ is negative for one polarisation and positive for another, and that is the widest of several such stretches. But to count as hyperbolic it has to be larger in size than ε₂ in both, and no such range is 0.05 eV wide. Within that stretch it comes nearest at 4.24 eV, where ε is 0.96 + 6.6i along a, 0.52 + 7.4i along b and −0.35 + 6.3i along c.", "The remaining notes are on the crystal's structure and ground state.", "The ground state's bands, in r²SCAN, touch or overlap only slightly, and that functional can close a real gap."]}, "run_times": {"this_property": ["r²SCAN single point with independent-particle optics (14 atoms, 144 k-points, 36-point k-mesh for the optics, 285 bands, k·p interpolation between the k-points): 3.1 min on 4 vCPUs (Intel Xeon)."]}}